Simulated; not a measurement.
{"formula": "CuGaTe2", "space_group": "I-42d", "property": "point defect", "of": {"defect": "Cu vacancy"}, "method": {"name": "HSE06 supercell at one k-point, with the atoms held where r²SCAN+rVV10 left them after a search in PBEsol, and corrected for its size", "program": "VASP 6.6.1, with our DFT code for the band gap and the permittivities, and pydefect 0.10.1 for the correction", "known_error": "This sort of defect wasn't checked systematically, but donors' levels deeper than 0.1 eV were 0.3 eV from measured ones on average, and anion vacancies' 0.5 eV."}, "notes": ["Charges from +1 to −1 were calculated, in a supercell of 48 atoms whose images lie 11.2 Å apart. There, at one mean-value k-point, away from Γ, VASP relaxed six defect structures with PBEsol, and then, with r²SCAN+rVV10, the best at each charge that the defect held. A relaxation stops, often at its first step in the second functional, once it is predicted to gain under 4 meV more in the first or 8 meV in the second, and that gain is counted. One that runs out of steps may have up to 50 meV left. The size correction (after Kumagai and Oba) uses a static permittivity of 13.0 to 13.7 by axis.", "A shallow level's depth isn't the hybrid's own, since the model takes its mass and permittivity from the study in r²SCAN.", "The remaining notes are on the crystal's structure and ground state.", "r²SCAN+rVV10 puts Cu's and Ag's filled d levels too high, so such a compound's gap is typically 0.6 to 1.1 eV too narrow, and can close.", "With spin–orbit coupling a gap in r²SCAN+rVV10 is usually too narrow, so it needn't be nearer the real one than the gap without."], "caution": "Some of these results are doubtful; see the notes after them.", "values": {"host_band_gap_eV": 1.39, "stable_charges": [0, -1], "transition_levels": [{"charges": "0/-1", "above_valence_band_eV": 0.03, "below_conduction_band_eV": 1.37, "kind": "shallow acceptor"}]}, "structure": {"cell": {"a": 5.998, "c": 11.964}, "sites": [["Cu", "4a", 0, 0, 0], ["Ga", "4b", 0, 0, 0.5], ["Te", "8d", 0.2383, 0.25, 0.125]], "relaxed_in": "r²SCAN+rVV10", "starting_structure": "a calculated one from the Materials Project"}, "ground_state": {"method": "r²SCAN+rVV10", "program": "our DFT code", "energy_above_hull_meV_per_atom": 0, "magnetic_order": "none"}, "notes_on_the_results": {"notes": ["VASP then ran HSE06 on two of the defect's structures and on the perfect cell, with the atoms held. Those are the states that were stable in r²SCAN or might become so, and the hybrid hasn't tested any other charge. The valence-band top is the perfect cell's highest level, moved by r²SCAN's step from its k-point to the true top, and the gap of 1.4 eV is HSE06's by our DFT code. These values leave out spin–orbit coupling, which narrows the ground state's gap by 0.19 eV.", "As the Fermi level rises through the gap, the defect's charge goes from 0 to −1. (0/−1) is shallow: no deeper state of its hole was found, and a hydrogen-like model with a calculated band mass of 0.34 free-electron masses binds it by roughly 0.026 eV. No positive state was found to be stable in the gap.", "Counting from the valence-band top, the study from r²SCAN+rVV10's energies, in the same gap, has (0/−1) shallow, about 0.026 eV from the valence-band top by a hydrogen-like model.", "At a charge of −1, its 4 nearest Te (at first 2.55 Å away) move about 0.15 Å inwards.", "In HSE06 some of the charge is in a band at a charge of 0, so that state is left out.", "These further numbers aren't settled. A state at a charge of 0 isn't counted, since some of the charge is in a band. If it is counted, then by HSE06's own states, at 0 and −1, (0/−1) lies 0.03 eV above the valence-band top. The energy of so spread a hole depends on the cell. At its one k-point, the perfect crystal's highest filled level lies 0.17 eV below the valence-band top, and the hole gains up to 0.10 eV by exchange with itself.", "The remaining notes are on the crystal's structure and ground state.", "Learned potentials relaxed some other structures of this formula and put them higher, and DFT didn't calculate them, so one may still be lower."]}, "run_times": {"this_property": ["Our DFT code, r²SCAN single point, 2 runs (8 atoms): 7 s (75 k-points) and 12 s (200 k-points) on 4 vCPUs (AMD EPYC).", "Our DFT code, r²SCAN single point with band energies, 3 runs (8 atoms): from 9 s (147 k-points, bands at 3 k-points) to 21 s (147 k-points, bands at 70 k-points) on 4 vCPUs (AMD EPYC), summing to 39 s.", "Our DFT code, HSE06 single point with band energies (8 atoms, 75 k-points, bands at 2 k-points): 49 s on 16 vCPUs (AMD EPYC).", "Our DFT code, r²SCAN DFPT Γ-point phonons, permittivity and Born charges with their ground state (8 atoms, 147 k-points, further k-points of its own for the field's response): 54 s on 16 vCPUs (AMD EPYC).", "pydefect, finite-size charge corrections, 6 runs: 2 to 3 s each on 4 vCPUs (Intel Xeon), summing to 14 s.", "Its runs, timed or not, include those on the perfect crystal, and the semilocal search for the defect's structures."]}}